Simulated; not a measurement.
{"formula": "ZnGaSn2", "space_group": "P4/mmm", "property": "plasma frequency and Fermi velocity", "method": {"name": "r²SCAN", "program": "The DFT code and BoltzTraP2 26.3.1", "known_error": "In our tests on 28 metals, its plasma frequencies missed the measured ones by 13% in the median and were mostly too high, most of all in the magnets Fe and FeSn, at 1.7 and 2.6 times the measured."}, "notes": ["BoltzTraP2 interpolated the bands from 1384 irreducible k-points. The sums over the Fermi surface are at 300 K, without spin–orbit coupling. The plasma frequency is Drude's, unscreened. All electrons are taken to have one mean free path λ, which isn't calculated. Correlations that make electrons heavier are left out.", "The remaining notes are on the crystal's structure and ground state.", "r²SCAN puts grey tin, the reference for Sn, about 0.1 eV per atom too far below white tin, the metal (against the real difference in Mehl et al., arXiv:2010.07168). So a metal's formation energy can be about 0.1 eV too high for each Sn atom, as our fit to measured intermetallics also finds, with a wide scatter. That changes its energy above the hull only where elemental Sn is a competing phase."], "values": {"plasma_frequency_eV": 10.35, "rms_fermi_velocity_1e5_m_per_s": 14.7, "resistivity_times_mean_free_path_1e-16_ohm_m2": 7.07, "lowest_plasma_frequency_eV": 10.0, "highest_plasma_frequency_eV": 10.52, "resistivity_times_mean_free_path_along_best_axis_1e-16_ohm_m2": 6.84, "resistivity_times_mean_free_path_along_worst_axis_1e-16_ohm_m2": 7.56}, "structure": {"cell": {"a": 4.672, "c": 4.035}, "sites": [["Zn", "1a", 0, 0, 0], ["Ga", "1c", 0.5, 0.5, 0], ["Sn", "2e", 0, 0.5, 0.5]], "relaxed_in": "r²SCAN", "starting_structure": "a calculated one from the Alexandria database"}, "ground_state": {"method": "r²SCAN", "program": "dft", "energy_above_hull_meV_per_atom": 245, "magnetic_order": "none"}, "notes_on_the_results": {"notes": ["The plasma frequency is 10.52 eV in the ab plane and 10.00 along c, with a root mean square of 10.35. On their own k-mesh, these sums have 0.42 states per eV and atom at the Fermi level.", "The resistivity times λ is 6.84 × 10⁻¹⁶ Ω m² in the ab plane and 7.56 along c, with a harmonic mean of 7.07."]}, "run_times": {"this_property": ["r²SCAN single point with band energies, 6 runs (4 atoms, 490 k-points): from 7 s (bands at 216 k-points) to 40 s (bands at 540 k-points) on 4 vCPUs, summing to 1.9 min.", "r²SCAN single point with band energies (4 atoms, 490 k-points, bands at 1,384 k-points): 7 s on 16 vCPUs (AMD EPYC).", "BoltzTraP2, band interpolation and Boltzmann transport, 4 runs (4 atoms, 5 bands): from 10 s (540 irreducible k-points) to 20 s (1,384 irreducible k-points) on 4 vCPUs (AMD EPYC), summing to 57 s.", "Together these used 13 vCPU-minutes."]}}